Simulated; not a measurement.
{"formula": "TlCuO", "space_group": "I-4m2", "property": "band gap", "method": {"name": "HSE06, without phonons or spin–orbit coupling, but for the values that name the coupling", "program": "dft", "known_error": "In our tests on 56 compounds of Tl, Pb or Bi, HSE06 without spin–orbit coupling missed the measured gap by 0.5 eV on average, and was usually too wide."}, "notes": ["The change that spin–orbit coupling makes to the gap is from HSE06 made self-consistent with it.", "In our tests on 16 gaps under 4 eV, HSE06 with the coupling was 0.2 eV narrower than measured on average, and it can be 1 eV narrower in an ionic crystal.", "Coordinates of k are in the reciprocal axes of the conventional cell.", "The remaining notes are on the crystal's structure and ground state.", "r²SCAN binds monovalent Cu in oxides too weakly against divalent Cu and the metal, by about 0.1 eV for each Cu atom in our test against measurement. So it makes Cu₂O unstable against CuO and Cu, though the real one is stable."], "values": {"band_gap_eV": 1.46, "gap_type": "indirect", "valence_top_at": "zone-boundary point k = (1, 0, 0)", "conduction_bottom_at": "zone-boundary point k = (0.5, 0.5, 0.5)", "least_direct_gap_eV": 1.69, "least_direct_gap_at": "zone-boundary point k = (0.5, 0.5, 0.5)", "band_gap_with_spin_orbit_eV": 1.3, "least_direct_gap_with_spin_orbit_eV": 1.58}, "structure": {"cell": {"a": 8.64, "c": 6.106}, "sites": [["Tl", "8i", 0.2899, 0, 0.0022], ["Cu", "8g", 0.353, 0.353, 0], ["O", "8i", 0.2849, 0, 0.4039]], "relaxed_in": "r²SCAN", "starting_structure": "a calculated one, made by putting other elements into a structure from the Materials Project or the Crystallography Open Database and relaxing it with the learned potential PET-OMat"}, "ground_state": {"method": "r²SCAN", "program": "dft", "energy_above_hull_meV_per_atom": 16, "band_gap_eV": 0.85, "band_gap_with_spin_orbit_eV": 0.71, "magnetic_order": "none"}, "run_times": {"this_property": ["HSE06 single point with band energies, 2 runs (12 atoms): 13 s (3×3×3 k-mesh, bands at 2 k-points) and 75 s (5×5×5 k-mesh, bands at 6 k-points) on 16 vCPUs (AMD EPYC).", "HSE06+SOC single point with band energies (12 atoms, 3×3×3 k-mesh, bands at 2 k-points): 1.9 min on 16 vCPUs (AMD EPYC).", "Together these used 54 vCPU-minutes."]}}